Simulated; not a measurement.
{"formula": "LaInGeS4", "space_group": "P2_1", "property": "point defect", "of": {"defect": "S vacancy", "site": ["S", "2a", 0.4103, 0.5181, 0.6423]}, "method": {"name": "DD-RSH-CAM supercell at one k-point, with the atoms held where r²SCAN+rVV10 left them after a search in PBEsol, and corrected for its size", "program": "VASP 6.6.1, with our DFT code for the band gap and the permittivities, and pydefect 0.10.1 for the correction", "known_error": "Seven anion vacancies' levels were 0.2 eV from measured ones on average."}, "notes": ["The remaining notes are on the crystal's structure and ground state.", "The gap in r²SCAN+rVV10 is typically 20 to 30% too narrow, by our tests."], "caution": "Some of these results are doubtful; see the notes after them.", "values": {"host_band_gap_eV": 2.46, "stable_charges": [2, 0], "further_charges_may_be_stable": true, "transition_levels": [{"charges": "+2/0", "above_valence_band_eV": 0.59, "below_conduction_band_eV": 1.87}]}, "structure": {"cell": {"a": 6.658, "b": 6.712, "c": 8.517, "beta": 107.42}, "sites": [["La", "2a", 0.2355, 0, 0.0554], ["In", "2a", 0.2801, 0.0933, 0.5676], ["Ge", "2a", 0.2111, 0.5316, 0.8064], ["S", "2a", 0.0244, 0.2744, 0.2364], ["S", "2a", 0.0147, 0.2599, 0.7778], ["S", "2a", 0.4046, 0.5675, 0.0688], ["S", "2a", 0.4103, 0.5181, 0.6423]], "relaxed_in": "r²SCAN+rVV10", "starting_structure": "a calculated one from the Open Quantum Materials Database"}, "ground_state": {"method": "r²SCAN+rVV10", "program": "our DFT code", "energy_above_hull_meV_per_atom": 126, "magnetic_order": "none"}, "notes_on_the_results": {"notes": ["Charges from +2 to 0 were calculated, in a supercell of 56 atoms whose images lie 11.3 Å apart. There, at one mean-value k-point, away from Γ, VASP relaxed seven defect structures with PBEsol, and then, with r²SCAN+rVV10, the best at each charge that the defect held. A relaxation stops, often at its first step in the second functional, once it is predicted to gain under 4 meV more in the first or 8 meV in the second, and that gain is counted. One that runs out of steps may have up to 50 meV left. The size correction (after Kumagai and Oba) uses a static permittivity of 15.1 to 19.4 by axis. Of three sites it is on the one that is lowest at a charge of +2, by 0.26 and 0.57 eV in PBEsol. Its other charges were started only there, and on another site its levels may differ. Of the four sites that S has, only three were calculated.", "VASP then ran DD-RSH-CAM on three of the defect's structures and on the perfect cell, with the atoms held. Those are the states that were stable in r²SCAN or might become so, and the hybrid hasn't tested any other charge. The valence-band top is the perfect cell's highest level, moved by r²SCAN's step from its k-point to the true top, and the gap of 2.5 eV is DD-RSH-CAM's by our DFT code. DD-RSH-CAM's share of exact exchange falls from 100% at short range to 16% at long range, which is the inverse of the crystal's electronic permittivity, and is half way between at 0.4 Å.", "As the Fermi level rises through the gap, the defect's charge goes from +2 to 0. (+2/0) lies 0.59 eV above the valence-band top and 1.87 eV below the conduction-band bottom. It takes more than one electron at once (negative U), and there the charge +1 lies 0.13 eV higher. No negative state was found to be stable in the gap.", "Counting from the valence-band top, the study from r²SCAN+rVV10's energies, in HSE06's gap of 2.2 eV, has (+2/0) at 0.39 eV. That puts (+2/0) 1.78 eV below HSE06's conduction-band bottom.", "At a charge of +2, its nearest Ge (at first 2.20 Å away) moves about 0.15 Å inwards. At a charge of 0, its nearest Ge (at first 2.20 Å away) moves about 0.35 Å inwards.", "Much of the conduction-band bottom lies on La, whose 4f levels r²SCAN+rVV10 misplaces, so the defect's levels are less sure than usual. No run was made at a negative charge, since the search stops where PBEsol shows no level of the defect's own for more electrons, so such a state isn't ruled out. Not every starting structure settled in the search for a distortion that traps an electron at a charge of +2, so a lower state at a charge of +1 may have been missed.", "The remaining notes are on the crystal's structure and ground state.", "The crystal's relaxation moved far from the starting structure."]}, "run_times": {"this_property": ["Our DFT code, r²SCAN DFPT permittivity and Born charges with their ground state (14 atoms, 48 k-points, further k-points of its own for the field's response): 34 s on 16 vCPUs (AMD EPYC).", "Our DFT code, RPA@r²SCAN dielectric matrix at one q-point with its ground state (14 atoms, 2 k-points, 1,515 empty bands, 150 eV screening cutoff): 63 s on 16 vCPUs (Intel Xeon).", "Our DFT code, DD-RSH-CAM single point (14 atoms, 24 k-points): 2.5 min on 16 vCPUs (Intel Xeon).", "Our DFT code, DD-RSH-CAM's screened stand-in single point with band energies (14 atoms, 24 k-points, bands at 4 k-points): 2.7 min on 16 vCPUs (AMD EPYC).", "Our DFT code, r²SCAN single point (14 atoms, 24 k-points): 12 s on 4 vCPUs (AMD EPYC).", "Our DFT code, r²SCAN single point (14 atoms, 120 k-points): 12 s on 16 vCPUs (AMD EPYC).", "Our DFT code, r²SCAN single point with band energies, 2 runs (14 atoms, 24 k-points): 17 s (bands at 74 k-points) and 19 s (bands at 85 k-points) on 16 vCPUs (AMD EPYC).", "Our DFT code, r²SCAN single point with band energies (14 atoms, 60 k-points, bands at 4 k-points): 20 s on 4 vCPUs (AMD EPYC).", "Our DFT code, HSE06 single point with band energies (14 atoms, 24 k-points, bands at 4 k-points): 2.7 min on 16 vCPUs (AMD EPYC).", "Our DFT code, r²SCAN DFPT Γ-point phonons, permittivity and Born charges with their ground state (14 atoms, 48 k-points, further k-points of its own for the field's response): 83 s on 16 vCPUs (AMD EPYC).", "pydefect, finite-size charge corrections, 13 runs: 2 to 3 s each on 4 vCPUs, summing to 34 s.", "Its runs, timed or not, include those on the perfect crystal, and the semilocal search for the defect's structures."]}}